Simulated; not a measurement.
{"formula": "K2MgSnO4", "space_group": "I-4", "property": "refractive index and optical absorption", "method": {"name": "r²SCAN by independent particles, moved to HSE06's gap, without excitons, local fields, phonons or spin–orbit coupling", "program": "dft", "known_error": "In our tests on 54 crystals with direct gaps over 1.2 eV, it missed the refractive index measured below the gap by 3% on average, while Abbe numbers were about a quarter too high, and absorption near the edge was often only half the measured."}, "notes": ["The remaining notes are on the crystal's structure and ground state.", "The gap in r²SCAN is typically 20 to 30% too narrow, by our tests."], "values": {"refractive_index_at_long_wavelengths": 1.68, "electronic_permittivity": 2.82, "refractive_index_at_589_nm": 1.71, "refractive_index_at_589_nm_by_polarisation": {"across c": 1.71, "along c": 1.7}, "birefringence_at_long_wavelengths": 0.018, "birefringence_at_589_nm": 0.017, "abbe_number": 31, "onset_of_direct_absorption_at_1_per_μm_eV": 4.44, "onset_above_band_gap_eV": 0.02, "onset_of_direct_absorption_at_10_per_μm_eV": 4.91, "direct_absorption_at_589_nm_per_μm": 0, "efficiency_of_an_ideal_solar_cell_0.5_μm_thick_by_direct_absorption_percent": 0.0}, "structure": {"cell": {"a": 5.841, "c": 7.895}, "sites": [["K", "2a", 0, 0, 0], ["K", "2c", 0, 0.5, 0.25], ["Mg", "2b", 0, 0, 0.5], ["Sn", "2d", 0, 0.5, 0.75], ["O", "8g", 0.1465, 0.2542, 0.6204]], "relaxed_in": "r²SCAN", "starting_structure": "a calculated one, made by putting other elements into a structure from the Materials Project or the Crystallography Open Database and relaxing it with the learned potential PET-OMat"}, "ground_state": {"method": "r²SCAN", "program": "dft", "energy_above_hull_meV_per_atom": 48, "magnetic_order": "none"}, "notes_on_the_results": {"notes": ["Every transition is moved up by 1.00 eV, which makes the least direct gap 4.42 eV, as in HSE06. That is also its band gap.", "The transition across r²SCAN's least direct gap, at Γ, is allowed: its Kane energy 2|p|²/m is 3.15 eV, as a mean over polarisations (2.0 across c and 5.5 along c). That is summed over the 3 transitions within about 0.03 eV of the lowest.", "The polarisations' onsets lie close together: their spread, from where one reaches 1 per μm to where all do, is 0.05 eV.", "Up to 11 eV, the mean ε₂, smoothed by 0.1 eV, has peaks of 2.7 at 6.4 eV, 3.4 at 9.0 eV and 2.5 at 10.1 eV.", "The onsets share the error of HSE06's gap. In our tests on crystals other than halides to which it gave 4 to 6 eV, HSE06 missed 14 measured band gaps by 0.4 eV on average, nearly always too narrow, and 28 edges of absorption by as much, either way.", "The remaining notes are on the crystal's structure and ground state.", "The crystal's relaxation began in space group C2 with 8 atoms in the primitive cell, and ended within 0.03 Å of the higher symmetry of space group I-4."]}, "run_times": {"this_property": ["HSE06 single point with band energies (8 atoms, 48 k-points, bands at 5 k-points): 14 s on 16 vCPUs (AMD EPYC).", "r²SCAN single point with independent-particle optics (8 atoms, 5×5×5 k-mesh, 61 bands, k·p interpolation between the k-points): 28 s on 4 vCPUs (Intel Xeon).", "r²SCAN single point with independent-particle optics (8 atoms, 5×5×5 k-mesh, 1 k-point for the optics, 15 empty bands): 21 s on 4 vCPUs (Intel Xeon).", "Together these used 7.0 vCPU-minutes."]}}